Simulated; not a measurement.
{"formula": "BaIn2Sn9", "space_group": "R-3m", "property": "plasma frequency and Fermi velocity", "method": {"name": "r²SCAN", "program": "The DFT code and BoltzTraP2 26.3.1", "known_error": "In our tests on 28 metals, its plasma frequencies missed the measured ones by 13% in the median and were mostly too high, most of all in the magnets Fe and FeSn, at 1.7 and 2.6 times the measured."}, "notes": ["BoltzTraP2 interpolated the bands from 10432 irreducible k-points. The sums over the Fermi surface are at 300 K, without spin–orbit coupling. The plasma frequency is Drude's, unscreened. All electrons are taken to have one mean free path λ, which isn't calculated. Correlations that make electrons heavier are left out.", "The remaining notes are on the crystal's structure and ground state.", "r²SCAN puts grey tin, the reference for Sn, about 0.1 eV per atom too far below white tin, the metal (against the real difference in Mehl et al., arXiv:2010.07168). So a metal's formation energy can be about 0.1 eV too high for each Sn atom, as our fit to measured intermetallics also finds, with a wide scatter. That changes its energy above the hull only where elemental Sn is a competing phase."], "values": {"plasma_frequency_eV": 4.57, "rms_fermi_velocity_1e5_m_per_s": 6.79, "resistivity_times_mean_free_path_1e-16_ohm_m2": 17.0, "lowest_plasma_frequency_eV": 4.41, "highest_plasma_frequency_eV": 4.88, "resistivity_times_mean_free_path_along_best_axis_1e-16_ohm_m2": 15.6, "resistivity_times_mean_free_path_along_worst_axis_1e-16_ohm_m2": 17.9}, "structure": {"cell": {"a": 6.641, "c": 28.896}, "sites": [["Ba", "3a", 0, 0, 0], ["In", "6c", 0, 0, 0.1412], ["Sn", "3b", 0, 0, 0.5], ["Sn", "6c", 0, 0, 0.344], ["Sn", "18h", 0.1533, 0.8467, 0.2455]], "relaxed_in": "r²SCAN", "starting_structure": "a calculated one from the Alexandria database"}, "ground_state": {"method": "r²SCAN", "program": "dft", "energy_above_hull_meV_per_atom": 215, "magnetic_order": "none"}, "notes_on_the_results": {"notes": ["The plasma frequency is 4.41 eV in the ab plane and 4.88 along c, with a root mean square of 4.57. On their own k-mesh, these sums have 0.53 states per eV and atom at the Fermi level.", "The resistivity times λ is 17.9 × 10⁻¹⁶ Ω m² in the ab plane and 15.6 along c, with a harmonic mean of 17.0."]}, "run_times": {"this_property": ["r²SCAN single point with band energies, 19 runs (12 atoms, 196 k-points): from 13 s (bands at 72 k-points) to 1.7 min (bands at 1,739 k-points) on 16 vCPUs, summing to 14 min.", "BoltzTraP2, band interpolation and Boltzmann transport, 5 runs (12 atoms): from 4 s (6 bands, 28 irreducible k-points) to 12 s (7 bands, 1,175 irreducible k-points) on 4 vCPUs (Intel Xeon), summing to 40 s.", "BoltzTraP2, band interpolation and Boltzmann transport, 2 runs (12 atoms, 7 bands): 61 s (3,598 irreducible k-points) and 6.3 min (10,432 irreducible k-points) on 32 vCPUs.", "Together these used 7.7 vCPU-hours."]}}